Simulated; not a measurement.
{"series": "F, at the vacancy that O125 leaves in a stack of amorphous HfO₂ on amorphous InGa₃Zn₂O₈, and in stacks made from the same glass, by the channel's share of In among In and Ga", "what_changes": "the channel's share of In among In and Ga, and with it the glass's own bonds and built-in field, as it rearranged when its cations were replaced. So a change between members is partly an accident of this small cell, and needn't have the sign of the mean over a film", "about": "These values are gathered from the members' own records, and the series may have further members that aren't given here. A pair of members is compared in the methods that have both. The methods disagree on it if two put it in opposite orders, each by more than any stated margin, and it's otherwise too close to tell if one is within that margin. Signs are counted likewise. A percentage is null where the mean size is within the margin. Agreement between methods doesn't show that they're right.", "quantities": [{"quantity": "the binding energy against the free atoms or radicals, in eV, with the Fermi level at mid-gap in the material that each member names", "methods_and_checks": ["Plane-wave PAW DFT, with waves that fade out about a cutoff of 510 eV and end at 561, the one k-point (¼, ¼, ¼) and 0.01 eV of Gaussian smearing. The meta-GGA r²SCAN and the screened hybrid HSE06 each relaxed all the atoms, at a fixed lattice. The learned potential PET-MAD proposed the forms. Each defect is in its lowest held charge, and a group such as OH is whole unless a note says otherwise. A layer's band edges are calculated apart, in the same functional on a k-mesh, and lined up by the potential at its inner atoms. They are the bulk material's, and lack a thin layer's confinement, though a monolayer's are those of the lone sheet. A crystal's have r²SCAN's shift from spin–orbit coupling, which nothing else has, and a glass's lie in the tails of its bands. Against 10 measured activation energies of H₂'s reaction with dangling bonds and of the H's loss, with zero-point terms, HSE06 was 0.35 eV off on average (16% of their size). That missed our marks, but beat predicting no change between like cases. The others' mean misses were: HISS 0.36 eV (17%), r²SCAN 0.39 eV (18%). At the Si and Ge of a channel, its barriers counted from H₂ in the gas were on average 0.33 eV too low (21%), and its energies to free an H atom 0.48 eV too high (18%). Some of the measured barriers count from H₂ dissolved in the oxide, which could move that first error by 0.1 eV (6%) either way. Those are all in Si, SiGe, SiC or SiO₂, and no other material's, passivant's or step's energy was checked. r²SCAN's anharmonic X–H stretches were on average 2.6% from 12 measured ones, some of them on free surfaces. That failed our check, as it did no better between like cases than predicting no change. Against 10 measured levels of dangling bonds at Si and SiC under SiO₂, HSE06 was 0.58 eV off on average (28% of the gap). That failed our check, as it did no better between like cases than predicting no change. On Si its +1/0 levels were on average 0.31 eV too low (28%), and its 0/−1 levels 0.13 eV too high (12%). On SiC those of a C adatom over a second-layer C, which may not be the measured centre, were 2.01 eV too high (62%). Against 46 measured levels of main-group defects in bulk crystals, placed in the middle of such stacks' channels, HSE06 gave a value for 43, and was 0.13 eV off on average (7% of the gap). That missed our marks, but beat predicting no change between like cases. Against 24 measured levels of transition metals placed likewise, HSE06 was 0.18 eV off on average (13% of the gap). That passed our check. Against 9 measured levels in insulators, which are less surely assigned, HSE06 gave a value for 7, and was 0.54 eV off on average (8% of the insulator's calculated gap), mostly too low. That missed our marks, but beat predicting no change between like cases. Against 36 measured valence offsets at insulators, HSE06 was 0.73 eV off on average (36% of their size), mostly too low. That missed our marks, but beat predicting no change between like cases. HSE06's isotropic hyperfine couplings were a median of 22% from 9 measured ones. That missed our marks, but beat predicting no change between like cases."], "members": [{"member": "25%: a vacancy of O, with amorphous InGa₃Zn₂O₈", "note": "At mid-gap HSE06 has the charge +2 when bare, and +1 with the passivant. Bare: In HSE06's charge +2 every held start rebonded, so that the defect left the site at which it was made, or spread into the glass. A level to a charge that stayed includes that rearrangement, which needn't be undone when the carrier returns.", "HSE06": 2.8, "HISS": 2.88, "r²SCAN": 3.45}, {"member": "75%: a vacancy of O, with amorphous In₃GaZn₂O₈", "note": "At mid-gap HSE06 has the charge +2 when bare, and +1 with the passivant. Bare: In HSE06's charge +2 the stack has rebonded well beyond the defect, and an atom over 5 Å away has moved by over 1 Å. Its energy and levels include that rearrangement."}]}, {"quantity": "the energy that passivation takes up, in eV, with atoms exchanged with their elements and the Fermi level at mid-gap in the material that each member names", "methods_and_checks": ["Plane-wave PAW DFT, with waves that fade out about a cutoff of 510 eV and end at 561, the one k-point (¼, ¼, ¼) and 0.01 eV of Gaussian smearing. The meta-GGA r²SCAN and the screened hybrid HSE06 each relaxed all the atoms, at a fixed lattice. The learned potential PET-MAD proposed the forms. Each defect is in its lowest held charge, and a group such as OH is whole unless a note says otherwise. A layer's band edges are calculated apart, in the same functional on a k-mesh, and lined up by the potential at its inner atoms. They are the bulk material's, and lack a thin layer's confinement, though a monolayer's are those of the lone sheet. A crystal's have r²SCAN's shift from spin–orbit coupling, which nothing else has, and a glass's lie in the tails of its bands. Against 10 measured activation energies of H₂'s reaction with dangling bonds and of the H's loss, with zero-point terms, HSE06 was 0.35 eV off on average (16% of their size). That missed our marks, but beat predicting no change between like cases. The others' mean misses were: HISS 0.36 eV (17%), r²SCAN 0.39 eV (18%). At the Si and Ge of a channel, its barriers counted from H₂ in the gas were on average 0.33 eV too low (21%), and its energies to free an H atom 0.48 eV too high (18%). Some of the measured barriers count from H₂ dissolved in the oxide, which could move that first error by 0.1 eV (6%) either way. Those are all in Si, SiGe, SiC or SiO₂, and no other material's, passivant's or step's energy was checked. r²SCAN's anharmonic X–H stretches were on average 2.6% from 12 measured ones, some of them on free surfaces. That failed our check, as it did no better between like cases than predicting no change. Against 10 measured levels of dangling bonds at Si and SiC under SiO₂, HSE06 was 0.58 eV off on average (28% of the gap). That failed our check, as it did no better between like cases than predicting no change. On Si its +1/0 levels were on average 0.31 eV too low (28%), and its 0/−1 levels 0.13 eV too high (12%). On SiC those of a C adatom over a second-layer C, which may not be the measured centre, were 2.01 eV too high (62%). Against 46 measured levels of main-group defects in bulk crystals, placed in the middle of such stacks' channels, HSE06 gave a value for 43, and was 0.13 eV off on average (7% of the gap). That missed our marks, but beat predicting no change between like cases. Against 24 measured levels of transition metals placed likewise, HSE06 was 0.18 eV off on average (13% of the gap). That passed our check. Against 9 measured levels in insulators, which are less surely assigned, HSE06 gave a value for 7, and was 0.54 eV off on average (8% of the insulator's calculated gap), mostly too low. That missed our marks, but beat predicting no change between like cases. Against 36 measured valence offsets at insulators, HSE06 was 0.73 eV off on average (36% of their size), mostly too low. That missed our marks, but beat predicting no change between like cases. HSE06's isotropic hyperfine couplings were a median of 22% from 9 measured ones. That missed our marks, but beat predicting no change between like cases."], "members": [{"member": "25%: a vacancy of O, with amorphous InGa₃Zn₂O₈", "note": "At mid-gap HSE06 has the charge +2 when bare, and +1 with the passivant. Bare: In HSE06's charge +2 every held start rebonded, so that the defect left the site at which it was made, or spread into the glass. A level to a charge that stayed includes that rearrangement, which needn't be undone when the carrier returns.", "HISS": -2.23, "r²SCAN": -2.59}, {"member": "75%: a vacancy of O, with amorphous In₃GaZn₂O₈", "note": "At mid-gap HSE06 has the charge +2 when bare, and +1 with the passivant. Bare: In HSE06's charge +2 the stack has rebonded well beyond the defect, and an atom over 5 Å away has moved by over 1 Å. Its energy and levels include that rearrangement."}]}]}